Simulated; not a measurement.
{"material": "Hf0.25Zr0.75O2, stress-free", "series": ["Fluorite oxides, in a cell of 32 formula units, stress-free: the host changes"], "method": "Plane-wave PAW DFT in our DFT code, with static nuclei, in a neutral periodic cell of 32 formula units, Zr24Hf8O64. Structures were searched with the learned potential PET-MAD, which also proposed the steps, and relaxed on r²SCAN+rVV10's forces at the k-point (¼, ¼, ¼). Values in r²SCAN, PBEsol and LDA are each relaxed again in that functional, on its own lattice, and HSE06's are single points on the r²SCAN+rVV10 structures. Energies, gaps and charges are taken on four k-points that include Γ, after a search for lower electronic states, which also tries spin in the main method, and in the others if the gap is narrow. A gap is between the last filled and the first empty level there, a defect's included. The smooth cutoff is centred at 570 eV, or 510 eV in HSE06. The cell's edges are free and its angles held. The polar phase's long axis is a, its polar and spacer layers alternate along b, and its polar axis is c. Space groups are those of the pure oxides. The starting state was tested for a plateau by relaxing its atoms further, towards 0.001 eV/Å, and then its cell if they moved, and any fall of over 0.5 meV per formula unit was kept. The reversed states and any minimum on a route weren't tested so. The cations are in one fixed quasi-random arrangement. Coordinations are Hoppe's effective ones, with their weighted bond lengths. Uniform reversal is a climbing elastic band on which the rows of anions along c are held in step, as is the ions' net shift along a and b. The atoms are otherwise free. A barrier is its top over the starting state. That top wasn't tested for a second unstable direction, so a lower way may lie beside it. The polarisation is half the charge that a reversal moves along c, by Berry phases. Those phases, and the images' and the reversed state's energies, are at (¼, ¼, ¼). The steepest slope is the field along c at which the band's own path would run downhill throughout. Nothing is relaxed in a field, so it only estimates the intrinsic coercive field. Real films switch by nuclei and moving walls, at lower fields. The free path holds no atoms, and its barrier depends on the cell's size. It was searched with PET-MAD, on which its way between the saddles rests. The other methods have only the saddle that is highest in the main one.", "known_errors": ["The checks against measurements give mean differences, for r²SCAN+rVV10 unless another method is named. Our marks were set beforehand. A value's is in brackets, and changes between compositions or stresses have to be within 50% of their size, with 80% going the right way.", "The polarisation by the tetragonal route, against spontaneous ones inferred from Y-doped HfO2 films: 12% off on 3 values (mark 20%). This met our marks.", "That polarisation, against √3 times the remanent one of (111) HfO2 films with Ce, Y or Zr: 2.1 times as large on 5 values (mark 20%); the changes are 46% off; 2 of 2 go the right way. This missed our marks. A remanent value counts only the part of a film that is polar and switches.", "The steepest slope of a uniform reversal's energy against its polarisation, on the route where it's least, against the coercive fields along c of (111) HfO2 films with Ce, Y or Zr: 7.7 times as large on 5 values (mark 50%). This missed our marks. Films switch by nuclei and moving walls.", "Barriers have no measured values. Other dopants weren't checked, nor the effects of vacancies or strain.", "VASP's r²SCAN+rVV10 differs by 4% on 22 barriers (of 74 meV per formula unit on average).", "In undoped crystals, on 24 barriers (of 106 meV per formula unit on average), the differences from the RPA are 5% for r²SCAN+rVV10, 7% for r²SCAN, 5% for PBEsol, 9% for LDA and 12% for HSE06.", "The free path is searched twice, the second time harder, and the lower sound one is kept. ", "Our DFT code warns that the Berry phases' mesh is coarse, but 2×2×4 k-points changed 15 polarisations by 0.3% at most.", "Another quasi-random arrangement of the dopants changed 48 uniform barriers by 11% on average, and 37 meV per formula unit at most."], "doubts": ["Some of these results are doubtful; see the notes after them."], "starting_state": {"r²SCAN+rVV10": {"a_b_c_A": [5.26, 5.05, 5.073], "volume_per_cation_site_A3": 33.69, "by_element": {"Hf": {"coordination": 6.8, "bond_A": 2.134, "bader_charge_e": 2.73}, "Zr": {"coordination": 6.8, "bond_A": 2.146, "bader_charge_e": 2.69}, "O": {"coordination": 3.4, "bond_A": 2.142, "bader_charge_e": -1.35}}, "mean_anion_shifts_from_fluorite_A": {"tetragonal_along_a": 0.356, "polar_along_c": 0.288, "antipolar_along_c": 0.282}}, "gap_eV": {"r²SCAN+rVV10": 4.49, "HSE06": 5.62}}, "uniform_reversal": {"by the tetragonal structure": {"motion": "The threefold oxygens go back through their fluorite sites, and the same layers end polar.", "barrier_meV_per_formula_unit": {"r²SCAN+rVV10": 51.6, "r²SCAN": 50.5, "PBEsol": 49.9, "LDA": 47.3, "HSE06": 49.8}, "polarisation_uC_per_cm2": {"r²SCAN+rVV10": 53.7, "r²SCAN": 51.8, "PBEsol": 54.4, "LDA": 56.5}, "steepest_slope_as_a_field_there_and_back_MV_per_cm": {"r²SCAN+rVV10": [12.9, 12.8], "r²SCAN": [12.4, 12.3], "PBEsol": [12.4, 12.4], "LDA": [12.9, 12.8]}, "reversed_state's_energy_meV_per_formula_unit": {"r²SCAN+rVV10": 0.0, "r²SCAN": 0.0, "PBEsol": 0.0, "LDA": 0.0}, "r²SCAN+rVV10": {"tetragonal_minimum": "yes", "anions'_mean_travel_against_the_cations_A": 0.575, "effective_charge_of_an_anion_over_that_travel_e": -1.96, "images": {"charge_switched_uC_per_cm2": [0.0, 7.4, 14.3, 21.6, 30.6, 39.7, 53.7, 67.8, 76.8, 85.8, 93.1, 100.1, 107.4], "energy_meV_per_formula_unit": [0.0, 7.8, 25.2, 43.1, 51.6, 46.9, 40.2, 46.9, 51.6, 43.1, 25.2, 7.8, 0.0], "largest_force_left_eV_per_A": 0.05}}, "top": {"r²SCAN+rVV10": {"a_b_c_A": [5.229, 5.079, 5.085], "volume_per_cation_site_A3": 33.76, "by_element": {"Hf": {"coordination": 6.3, "bond_A": 2.124, "bader_charge_e": 2.74}, "Zr": {"coordination": 6.3, "bond_A": 2.138, "bader_charge_e": 2.7}, "O": {"coordination": 3.2, "bond_A": 2.134, "bader_charge_e": -1.35}}, "mean_anion_shifts_from_fluorite_A": {"tetragonal_along_a": 0.3, "polar_along_c": 0.115, "antipolar_along_c": 0.08}}, "gap_eV": {"r²SCAN+rVV10": 4.75, "HSE06": 5.89}}}, "with the layers changing roles": {"motion": "The spacer layers turn polar as the polar ones turn into spacers. Halfway is the Pbcn structure, or the tetragonal one where the antipolar shift vanishes.", "barrier_meV_per_formula_unit": {"r²SCAN+rVV10": 102.7, "r²SCAN": 73.9, "PBEsol": 102.1, "HSE06": 56.2}, "HSE06_along_the_band": {"about": "The r²SCAN+rVV10 top is image 8, where the start is 0. HSE06 was run on each inner image whose r²SCAN+rVV10 energy over the start is positive and exceeds 80% of HSE06's at that top, and its highest counts as its top. Its own path wasn't relaxed.", "energy_by_image_meV_per_formula_unit": {"2": 35.3, "3": 56.1, "4": 51.0, "5": 40.0, "6": 30.9, "7": 40.3, "8": 51.2, "9": 56.2, "10": 35.4}}, "another_way": "In r²SCAN+rVV10 this band keeps an antipolar shift halfway, as the Pbcn structure does. A second band to the same state, begun by the tetragonal structure, has a barrier of 51.6 meV per formula unit. So this route's other values aren't for the lowest way to that state.", "polarisation_uC_per_cm2": {"r²SCAN+rVV10": 53.7, "r²SCAN": 51.8, "PBEsol": 54.5, "LDA": 56.5}, "steepest_slope_as_a_field_there_and_back_MV_per_cm": {"r²SCAN+rVV10": [17.1, 17.1], "r²SCAN": [13.8, 13.8], "PBEsol": [16.8, 16.8]}, "reversed_state's_energy_meV_per_formula_unit": {"r²SCAN+rVV10": 0.0, "r²SCAN": 0.0, "PBEsol": 0.0, "LDA": 0.0}, "no_field": "In LDA the band takes another way, or is too irregular for one.", "antipolar_shift_near_halfway_A": {"r²SCAN+rVV10": 0.37, "r²SCAN": 0.39, "PBEsol": 0.37, "LDA": 0.01}, "r²SCAN+rVV10": {"anions'_mean_travel_against_the_cations_A": 0.575, "effective_charge_of_an_anion_over_that_travel_e": -1.96, "images": {"charge_switched_uC_per_cm2": [0.0, 10.9, 23.0, 34.6, 45.8, 50.3, 53.7, 56.6, 61.6, 72.9, 84.3, 96.5, 107.4], "energy_meV_per_formula_unit": [0.0, 14.5, 54.1, 90.1, 102.8, 101.0, 99.4, 101.0, 102.9, 90.2, 54.3, 14.6, 0.0], "largest_force_left_eV_per_A": 0.04}}, "top": {"r²SCAN+rVV10": {"a_b_c_A": [5.567, 5.027, 5.158], "volume_per_cation_site_A3": 36.08, "by_element": {"Hf": {"coordination": 5.8, "bond_A": 2.082, "bader_charge_e": 2.74}, "Zr": {"coordination": 5.7, "bond_A": 2.096, "bader_charge_e": 2.7}, "O": {"coordination": 2.9, "bond_A": 2.093, "bader_charge_e": -1.35}}, "mean_anion_shifts_from_fluorite_A": {"tetragonal_along_a": 0.499, "polar_along_c": -0.048, "antipolar_along_c": 0.315}}, "gap_eV": {"r²SCAN+rVV10": 5.15, "HSE06": 6.32}}}, "across the cation planes": {"motion": "The threefold oxygens go on through a plane of cations, by the Pbcm structure. That moves charge the opposite way to the other two routes.", "barrier_meV_per_formula_unit": {"r²SCAN+rVV10": 138.6, "r²SCAN": 152.0, "PBEsol": 143.6, "LDA": 139.5, "HSE06": 172.6}, "polarisation_uC_per_cm2": {"r²SCAN+rVV10": 66.9, "r²SCAN": 68.2, "PBEsol": 66.6, "LDA": 66.4}, "steepest_slope_as_a_field_there_and_back_MV_per_cm": {"r²SCAN+rVV10": [14.6, 14.6], "r²SCAN": [15.5, 15.5], "PBEsol": [15.3, 15.3], "LDA": [15.2, 15.2]}, "reversed_state's_energy_meV_per_formula_unit": {"r²SCAN+rVV10": 0.0, "r²SCAN": 0.0, "PBEsol": 0.0, "LDA": 0.0}, "r²SCAN+rVV10": {"anions'_mean_travel_against_the_cations_A": 0.693, "effective_charge_of_an_anion_over_that_travel_e": -2.03, "images": {"charge_switched_uC_per_cm2": [0.0, 8.3, 18.8, 32.9, 49.3, 66.9, 84.5, 100.9, 114.9, 125.5, 133.8], "energy_meV_per_formula_unit": [0.0, 8.3, 34.4, 77.1, 120.1, 138.5, 120.1, 77.1, 34.5, 8.2, 0.0], "largest_force_left_eV_per_A": 0.04}}, "top": {"r²SCAN+rVV10": {"a_b_c_A": [5.29, 5.001, 4.964], "volume_per_cation_site_A3": 32.83, "by_element": {"Hf": {"coordination": 6.1, "bond_A": 2.111, "bader_charge_e": 2.72}, "Zr": {"coordination": 6.1, "bond_A": 2.126, "bader_charge_e": 2.68}, "O": {"coordination": 3.0, "bond_A": 2.108, "bader_charge_e": -1.34}}, "mean_anion_shifts_from_fluorite_A": {"tetragonal_along_a": 0.371, "polar_along_c": 0.621, "antipolar_along_c": 0.621}}, "gap_eV": {"r²SCAN+rVV10": 4.58, "HSE06": 5.59}}}}, "easiest_uniform_route": {"r²SCAN+rVV10": "by the tetragonal structure or with the layers changing roles (within 2 meV)", "note": "r²SCAN+rVV10 counts the second band with the layers changing roles. The other methods have only the first bands."}, "lowest_free_path_found": {"search": "PET-MAD relaxed 14 paths, towards 3 reversed states. The one that was kept, by its r²SCAN+rVV10 top, began as the route by the tetragonal structure, taken as a moving front. It has 2 high summits in PET-MAD, of which r²SCAN+rVV10 refined 2. No path began from the second, lower band with the layers changing roles, which might have led to a lower one.", "barrier_meV_per_formula_unit": {"r²SCAN+rVV10": 51.1, "r²SCAN": 50.1, "PBEsol": 49.3, "LDA": 45.7, "HSE06": 49.4}, "note": "Its rows of oxygen are in step at its top, as at a saddle of uniform reversal, though a single atom can lead the motion there.", "r²SCAN+rVV10": {"barrier_eV_per_cell": 1.64, "rows_of_oxygen_at_the_top": {"under a fifth of the way": 0, "on their way": 8, "over four fifths of the way": 0}}, "top": {"r²SCAN+rVV10": {"a_b_c_A": [5.23, 5.079, 5.085], "volume_per_cation_site_A3": 33.77, "by_element": {"Hf": {"coordination": 6.3, "bond_A": 2.123, "bader_charge_e": 2.74}, "Zr": {"coordination": 6.3, "bond_A": 2.138, "bader_charge_e": 2.7}, "O": {"coordination": 3.2, "bond_A": 2.134, "bader_charge_e": -1.35}}, "mean_anion_shifts_from_fluorite_A": {"tetragonal_along_a": 0.301, "polar_along_c": -0.116, "antipolar_along_c": -0.082}}, "gap_eV": {"r²SCAN+rVV10": 4.74, "HSE06": 5.88}}}, "r²SCAN+rVV10_structure_at_the_top_by_the_tetragonal_structure": {"cell_A": [[10.458, 0.0, 0.0], [0.0, 10.158, 0.0], [0.0, 0.0, 10.17]], "fractional_positions": {"Hf": "0.0068 0.0037 0.0104; 0.9939 0.2466 0.7603; 0.2564 0.7466 0.5108; 0.4937 0.2475 0.2600; 0.4934 0.2475 0.7612; 0.5078 0.5031 0.0107; 0.7437 0.0036 0.7603; 0.7573 0.2463 0.0102", "Zr": "0.0044 0.0018 0.5121; 0.9936 0.2472 0.2617; 0.0058 0.5020 0.0115; 0.0058 0.5025 0.5122; 0.9946 0.7476 0.2619; 0.9944 0.7481 0.7620; 0.2436 0.0014 0.2620; 0.2446 0.0027 0.7613; 0.2554 0.2477 0.0115; 0.2555 0.2476 0.5117; 0.2451 0.5014 0.2618; 0.2453 0.5032 0.7618; 0.2552 0.7474 0.0120; 0.5066 0.0040 0.0107; 0.5046 0.0026 0.5111; 0.5054 0.5016 0.5116; 0.4942 0.7468 0.2610; 0.4944 0.7482 0.7618; 0.7438 0.0029 0.2616; 0.7541 0.2486 0.5121; 0.7444 0.5022 0.2609; 0.7447 0.5027 0.7619; 0.7562 0.7484 0.0113; 0.7552 0.7476 0.5115", "O": "0.1470 0.1303 0.1385; 0.1019 0.1308 0.3895; 0.1463 0.1334 0.6405; 0.1019 0.1336 0.8893; 0.0901 0.3857 0.1553; 0.1592 0.3862 0.4056; 0.0906 0.3868 0.6568; 0.1616 0.3887 0.9066; 0.1478 0.6312 0.1400; 0.1033 0.6320 0.3906; 0.1482 0.6332 0.6394; 0.1033 0.6328 0.8898; 0.0890 0.8866 0.1539; 0.1588 0.8848 0.4055; 0.0898 0.8881 0.6563; 0.1600 0.8889 0.9065; 0.3978 0.1166 0.1404; 0.3519 0.1177 0.3899; 0.3971 0.1188 0.6402; 0.3536 0.1198 0.8889; 0.3396 0.3601 0.1567; 0.4099 0.3630 0.4036; 0.3421 0.3640 0.6545; 0.4120 0.3644 0.9046; 0.3982 0.6153 0.1396; 0.3524 0.6177 0.3902; 0.3973 0.6190 0.6393; 0.3539 0.6184 0.8904; 0.3393 0.8610 0.1568; 0.4087 0.8620 0.4060; 0.3394 0.8634 0.6541; 0.4095 0.8648 0.9050; 0.6477 0.1346 0.1396; 0.6009 0.1333 0.3894; 0.6465 0.1323 0.6405; 0.6038 0.1350 0.8893; 0.5877 0.3881 0.1560; 0.6596 0.3874 0.4050; 0.5913 0.3850 0.6551; 0.6621 0.3887 0.9080; 0.6473 0.6321 0.1391; 0.6024 0.6322 0.3901; 0.6472 0.6319 0.6401; 0.6030 0.6329 0.8899; 0.5894 0.8876 0.1551; 0.6586 0.8876 0.4058; 0.5903 0.8882 0.6565; 0.6610 0.8888 0.9048; 0.8974 0.1172 0.1385; 0.8514 0.1188 0.3902; 0.8962 0.1176 0.6410; 0.8528 0.1159 0.8896; 0.8391 0.3622 0.1542; 0.9091 0.3640 0.4048; 0.8417 0.3628 0.6562; 0.9115 0.3600 0.9059; 0.8978 0.6175 0.1400; 0.8526 0.6184 0.3899; 0.8973 0.6186 0.6399; 0.8534 0.6172 0.8900; 0.8389 0.8626 0.1563; 0.9085 0.8641 0.4045; 0.8399 0.8646 0.6552; 0.9112 0.8628 0.9069"}}, "notes_on_the_results": {"doubts": ["In LDA the band with the layers changing roles doubles back, so its top (47.3 meV per formula unit) isn't counted as this route's barrier."]}, "run_times": ["tighter r²SCAN+rVV10 relaxations of the phases in our DFT code, 5 runs (96 atoms): 70 to 106 s each on 8 vCPUs (Intel Xeon).", "one route's r²SCAN+rVV10 relaxations and elastic bands in our DFT code, with starts and steps from PET-MAD, 3 runs (96 atoms): 547 to 728 s each on 4 vCPUs (AMD EPYC).", "a search for paths with PET-MAD, and its r²SCAN+rVV10 saddles in our DFT code (96 atoms): 927 s on 8 vCPUs (AMD EPYC).", "a search for paths with PET-MAD, and its r²SCAN+rVV10 saddles in our DFT code (96 atoms): 853 s on 16 vCPUs (AMD EPYC).", "r²SCAN+rVV10 single points in our DFT code, with a search for lower electronic states and Bader charges (96 atoms): 1,064 s on 8 vCPUs (AMD EPYC).", "the phases, bands and saddle relaxed again in r²SCAN, in our DFT code, with steps from PET-MAD (96 atoms): 1,806 s on 4 vCPUs (AMD EPYC).", "tighter r²SCAN relaxations of the phases in our DFT code (96 atoms): 569 s on 8 vCPUs (Intel Xeon).", "r²SCAN single points in our DFT code, with a search for lower electronic states (96 atoms): 462 s on 8 vCPUs (AMD EPYC).", "the phases, bands and saddle relaxed again in PBEsol, in our DFT code, with steps from PET-MAD (96 atoms): 1,098 s on 4 vCPUs (AMD EPYC).", "tighter PBEsol relaxations of the phases in our DFT code (96 atoms): 465 s on 8 vCPUs (Intel Xeon).", "PBEsol single points in our DFT code, with a search for lower electronic states (96 atoms): 111 s on 8 vCPUs (AMD EPYC).", "the phases, bands and saddle relaxed again in LDA, in our DFT code, with steps from PET-MAD (96 atoms): 3,361 s on 4 vCPUs (AMD EPYC).", "tighter LDA relaxations of the phases in our DFT code (96 atoms): 318 s on 8 vCPUs (Intel Xeon).", "LDA single points in our DFT code, with a search for lower electronic states (96 atoms): 87 s on 8 vCPUs (AMD EPYC).", "HSE06 single points in our DFT code, with a search for lower electronic states (96 atoms): 69 s on one H200.", "r²SCAN+rVV10 single points in our DFT code, with a search for lower electronic states and Berry phases (96 atoms): 1,191 s on 8 vCPUs (AMD EPYC).", "r²SCAN single points in our DFT code, with a search for lower electronic states and Berry phases (96 atoms): 1,161 s on 8 vCPUs (AMD EPYC).", "PBEsol single points in our DFT code, with a search for lower electronic states and Berry phases (96 atoms): 318 s on 8 vCPUs (AMD EPYC).", "LDA single points in our DFT code, with a search for lower electronic states and Berry phases (96 atoms): 380 s on 8 vCPUs (AMD EPYC).", "one route's r²SCAN+rVV10 relaxations and elastic bands in our DFT code, with starts and steps from PET-MAD (96 atoms): 509 s on 8 vCPUs (AMD EPYC).", "r²SCAN+rVV10 single points in our DFT code, with a search for lower electronic states (96 atoms): 106 s on 16 vCPUs (AMD EPYC).", "HSE06 single points in our DFT code, with a search for lower electronic states (96 atoms): 75 s on one H100."]}